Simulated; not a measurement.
{"formula": "V3RuRh2", "space_group": "Cmmm", "property": "relaxed structure and formation energy", "method": {"name": "r²SCAN", "program": "dft", "known_error": "On magnetic metals in our tests, it missed measured formation enthalpies by 0.08 eV per atom and volumes by 2% on average. Its competing phases and elements may have used any of our builds. Put on one zero, their energies agreed within 0.13 meV per atom in nine of ten, but about one magnetic run in fifty ended in another state."}, "notes": ["A learned potential took the relaxation's first steps, and DFT finished it. No distortion of lower symmetry was looked for, except any that an order of spins or orbitals brings, so the crystal may be unstable against one.", "The hull is built from a list of measured and predicted phases of these elements, in the same method. Most of those were relaxed by a learned potential and then loosely by DFT, which in a few left the potential's cell as it was.", "In our tests the cohesive energies of 22 transition metals missed by 0.4 eV per atom on average, and a compound carries its elements' errors in proportion.", "The states at the Fermi level are averaged over about 0.1 eV.", "A label such as V1 counts that element's sites, in the structure's order.", "The formation energy is relative to bcc V, hcp Ru and fcc Rh.", "Our list of phases has no other structure of this formula, so none was compared.", "r²SCAN can give a metal moments that are too large, or that the real one lacks, and can choose the wrong order."], "caution": "Some of these results are doubtful; see the notes after them.", "structure": {"cell": {"a": 3.948, "b": 11.828, "c": 6.974}, "sites": [["V", "4k", 0, 0, 0.2477], ["V", "8n", 0, 0.3317, 0.2446], ["Ru", "4i", 0, 0.1647, 0], ["Rh", "2b", 0.5, 0, 0], ["Rh", "2c", 0.5, 0, 0.5], ["Rh", "4j", 0, 0.1666, 0.5]], "relaxed_in": "r²SCAN", "before_relaxation": {"source": "a calculated one from the Alexandria database", "space_group": "Cmmm", "cell": {"a": 3.896, "b": 11.85, "c": 7.157}, "sites": [["V", "4k", 0, 0, 0.2484], ["V", "8n", 0, 0.3323, 0.2443], ["Ru", "4i", 0, 0.1644, 0], ["Rh", "2b", 0.5, 0, 0], ["Rh", "2c", 0.5, 0, 0.5], ["Rh", "4j", 0, 0.1669, 0.5]]}}, "values": {"formation_energy_eV_per_atom": -0.333, "energy_above_hull_meV_per_atom": 72, "cohesive_energy_eV_per_atom": 5.53, "band_gap_eV": 0.0, "states_at_fermi_level_per_eV_per_atom": 0.87, "unenhanced_sommerfeld_coefficient_mJ_per_K2_per_mol_of_atoms": 2.05, "density_g_per_cm3": 9.37, "volume_Å3_per_atom": 13.57, "magnetic_order": "antiferromagnetic", "kind_of_order_is_decided_in_this_method": true, "net_moment_μB_per_formula_unit": 0.0, "dimensions_of_bonding": 3, "is_polar": false, "nearest_neighbours_Å": {"V–Ru": 2.6, "V–Rh": 2.62}, "neighbours": {"V1": "2 Ru at 2.60 Å, 6 Rh (2 at 2.62 and 4 at 2.64 Å) and 4 V at 2.80 Å [cuboctahedron]", "V2": "3 Ru at 2.61 Å, 5 Rh at 2.62 to 2.67 Å and 4 V (2 at 2.76 and 2 at 2.80 Å) [cuboctahedron]", "Ru": "8 V (2 at 2.60 and 6 at 2.61 Å), 2 Rh at 2.77 Å and 2 Ru at 2.82 Å [cuboctahedron]", "Rh1": "8 V at 2.62 Å and 4 Ru at 2.77 Å [cuboctahedron]", "Rh2": "8 V (4 at 2.64 and 4 at 2.67 Å) and 4 Rh at 2.79 Å [cuboctahedron]", "Rh3": "8 V (4 at 2.64 and 4 at 2.66 Å) and 4 Rh at 2.79 Å [cuboctahedron]"}, "lowest_mixture_of_other_formulas": [{"formula": "V5Ru3", "space_group": "Cmmm", "share_of_atoms": 0.444, "formation_energy_eV_per_atom": -0.367, "structure_is_from": "Alexandria"}, {"formula": "VRh", "space_group": "Cmmm", "share_of_atoms": 0.333, "formation_energy_eV_per_atom": -0.442, "structure_is_from": "the Materials Project"}, {"formula": "VRh3", "space_group": "P6_3/mmc", "share_of_atoms": 0.222, "formation_energy_eV_per_atom": -0.424, "structure_is_from": "the Materials Project"}], "energy_above_that_mixture_meV_per_atom": 72}, "notes_on_the_results": {"notes": ["The VRh₃ in the mixture lies 9 meV per atom below a measured form, which is in space group Pm-3m (COD 1523066).", "A non-collinear magnetic order, of which none was calculated, is likely to be lower.", "In its magnetic order, a distortion strains the crystal by up to 0.2% and shifts atoms by up to 0.08 Å, which is averaged out in the structure that is given."]}, "run_times": {"relaxation_and_ground_state": ["The learned potential PET-OMat, first guess at the structure, which DFT may not use (12 atoms): 7 s on 4 vCPUs (Intel Xeon).", "r²SCAN single point, 12 runs (12 atoms): from 16 s (225 k-points, light settings) to 96 s (225 k-points, spin-polarised, light settings) on 4 vCPUs (Intel Xeon), summing to 8.3 min.", "r²SCAN single point, 39 runs (spin-polarised): from 8 s (12 atoms, 225 k-points, light settings) to 7.5 min (48 atoms, 160 k-points) on 16 vCPUs, summing to 28 min.", "r²SCAN relaxation, 12 runs (spin-polarised): from 37 s (24 atoms, 112 k-points, 8 steps) to 3.0 min (24 atoms, 320 k-points, 5 steps) on 16 vCPUs, summing to 22 min.", "r²SCAN single point with band energies (24 atoms, 320 k-points, bands at 207 k-points, spin-polarised): 3.4 min on 16 vCPUs (Intel Xeon).", "Together these used 15 vCPU-hours."]}}